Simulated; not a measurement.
{"formula": "SrPt2Zn", "space_group": "R-3m", "property": "orbital make-up of the electronic states", "method": {"name": "r²SCAN, with Löwdin's projections of the states", "program": "our DFT code", "known_error": "In our tests on 61 crystals, our DFT code and VASP agreed within 0.05 eV on a centre and 1 point on a share nine times in ten, but another choice of orbitals often changes a share by 10 to 60% of itself, and typically moves a centre by 0.1 eV, or by 0.3 for an early metal's d and 0.7 for a metal's p."}, "notes": ["Our DFT code projects the states on free atoms' orbitals, made orthogonal by Löwdin's method, and our own script averages over energy, so counts and shares are approximate.", "A shell's centre is the mean energy of the middle 80% of its filled states, over all its element's atoms, and its marks are the means around their 10% and 90% points. Its count includes its share of the bonds, so a formally empty shell has one too.", "In our tests against measurement (in arXiv:1505.05245 and arXiv:2007.11150), r²SCAN put the d states of Zn and Cd 1.6 to 3.2 eV too high.", "Energies are from the Fermi level, and states are counted down to −12 eV, or −17 for Zn 3d. A shell may have gaps between its marks, so its centre is a mean and needn't be a level. Weight in a distant band can pull a mark far out, and the centre too.", "Densities of states are of both spins, and are converged to about 5%, except beside narrow peaks and in dips. Those at the Fermi level are averaged over about 0.1 eV, so beside a steep edge they take in its tail.", "The empty d shell of Sr is projected on for the shares, and not for the counts.", "The d shell of Sr is wide enough to take in part of the neighbours' states, so its weight at the Fermi level can be too high.", "These states are calculated without spin–orbit coupling, which would split Pt 5d."], "caution": "Some of these results are doubtful; see the notes after them.", "structure": {"cell": {"a": 5.642, "c": 24.8}, "sites": [["Sr", "3a", 0, 0, 0], ["Sr", "6c", 0, 0, 0.1393], ["Pt", "18h", 0.1665, 0.8335, 0.2525], ["Zn", "3b", 0, 0, 0.5], ["Zn", "6c", 0, 0, 0.3329]], "relaxed_in": "r²SCAN", "starting_structure": "a guess, made by putting other elements into another crystal's structure, and relaxing or resizing it with learned potentials"}, "values": {"filled_shells": {"Pt 5d": {"electrons_per_atom": 9.3, "centre_eV": -3.12, "lower_mark_eV": -5.0, "upper_mark_eV": -1.5}, "Zn 3d": {"electrons_per_atom": 10.0, "centre_eV": -7.38, "lower_mark_eV": -7.6, "upper_mark_eV": -6.6}}, "states_at_the_fermi_level_per_eV_per_atom": 0.33, "mean_states_per_eV_per_atom_in_ranges_from_the_fermi_level": {"−1.5 to 0 eV": 0.39, "−0.3 to 0 eV": 0.37, "0 to 0.3 eV": 0.31, "0 to 1.5 eV": 0.36}, "shares_at_the_fermi_level_percent": {"Pt 5d": 33, "Sr 4d": 25, "Zn 3d": 1, "the rest": 41}, "states_at_the_fermi_level_per_eV_per_atom_of_its_element": {"Sr 4d": 0.33, "Pt 5d": 0.22, "Zn 3d": 0.01}}, "ground_state": {"method": "r²SCAN", "program": "our DFT code", "energy_above_hull_meV_per_atom": 0, "magnetic_order": "none"}, "notes_on_the_results": {"notes": ["Within 1.5 eV of the Fermi level the density of states, per eV and atom and averaged over about 0.1 eV, is highest (1.09) at the lower end of that range. Within 1.5 eV of the Fermi level it is lowest (0.25) at −1.10 eV.", "The rest of the states lies in shells that aren't named, such as most elements' outer s, or in no orbital, as between the atoms. At the Fermi level it is so large that the named shells are a poor description. Most metals' empty p shells aren't projected on, so their neighbours' counts and shares take in part of that weight."]}, "run_times": {"this_property": ["Our DFT code, r²SCAN single point with density of states, 2 runs (12 atoms, 8×8×8 k-mesh, 14×14×14 k-mesh for the density of states): 34 to 39 s each on 16 vCPUs (AMD EPYC).", "Of these, the runs added for the analysis of the shells (methods run: r²SCAN) used 9.1 vCPU-minutes.", "Of these, the runs added for the analysis of the Fermi level (methods run: r²SCAN) used 10 vCPU-minutes.", "A calculation may also rest on runs that weren't added for it."]}}